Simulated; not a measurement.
{"formula": "ZrPd8Bi2", "space_group": "P-1", "property": "relaxed structure and formation energy", "method": {"name": "r²SCAN", "program": "dft", "known_error": "On alloys and other crystals with few anions or none in our tests, it missed measured formation enthalpies by 0.05 eV per atom and volumes by 1.5% on average. Its competing phases and elements may have used any of our builds. Put on one zero, their energies agreed within 0.13 meV per atom in nine of ten, but about one magnetic run in fifty ended in another state."}, "notes": ["A learned potential took the relaxation's first steps, and DFT finished it. No distortion of lower symmetry was looked for, except any that an order of spins or orbitals brings, so the crystal may be unstable against one.", "The values with spin–orbit coupling rest on a further run, with no atom moved. All the others leave it out. In our tests on four compounds of Pb, formation energies lay 0.12 eV per atom below measured enthalpies on average without the coupling, and 0.03 below with it.", "The hull is built from a list of measured and predicted phases of these elements, in the same method. Most of those were relaxed by a learned potential and then loosely by DFT, which in a few left the potential's cell as it was.", "In our tests the cohesive energies of 22 transition metals missed by 0.4 eV per atom on average, and a compound carries its elements' errors in proportion.", "Without spin–orbit coupling, which lowers free atoms of Tl, Pb, Bi and Po, the cohesive energy is too high.", "The states at the Fermi level are averaged over about 0.1 eV.", "A label such as Pd1 counts that element's sites, in the structure's order.", "The formation energy is relative to ω-Zr (lower in r²SCAN than its usual form), fcc Pd (ferromagnetic in r²SCAN, unlike the real metal; the moments lower that metal by about 10 meV per Pd atom) and rhombohedral Bi.", "Our list of phases has no other structure of this formula, so none was compared."], "values": {"formation_energy_eV_per_atom": -0.394, "energy_above_hull_meV_per_atom": 77, "cohesive_energy_eV_per_atom": 4.31, "band_gap_eV": 0.0, "states_at_fermi_level_per_eV_per_atom": 0.45, "unenhanced_sommerfeld_coefficient_mJ_per_K2_per_mol_of_atoms": 1.06, "density_g_per_cm3": 11.98, "volume_Å3_per_atom": 17.15, "magnetic_order": "none", "formation_energy_with_spin_orbit_eV_per_atom": -0.353, "band_gap_with_spin_orbit_eV": 0.0, "states_at_fermi_level_with_spin_orbit_per_eV_per_atom": 0.47, "dimensions_of_bonding": 3, "is_polar": false, "nearest_neighbours_Å": {"Pd–Pd": 2.77, "Zr–Pd": 2.77, "Pd–Bi": 2.8}, "neighbours": {"Zr": "10 Pd at 2.77 to 2.88 Å and 2 Bi at 3.12 Å [cuboctahedron]", "Pd1": "8 Pd at 2.77 to 2.99 Å, 2 Bi at 2.82 and 2.92 Å and 2 Zr at 2.85 and 2.87 Å [cuboctahedron]", "Pd2": "1 Zr at 2.77 Å, 8 Pd at 2.79 to 3.04 Å and 3 Bi (1 at 2.87, 1 at 2.94 and 1 at 2.96 Å) [cuboctahedron]", "Pd3": "9 Pd at 2.79 to 2.99 Å and 3 Bi (1 at 2.80, 1 at 2.81 and 1 at 2.96 Å) [cuboctahedron]", "Pd4": "7 Pd at 2.82 to 2.99 Å, 2 Zr at 2.83 and 2.88 Å and 3 Bi (1 at 2.89, 1 at 2.90 and 1 at 2.96 Å) [cuboctahedron]", "Bi": "11 Pd at 2.80 to 2.96 Å and 1 Zr at 3.12 Å [cuboctahedron]"}, "shortest_distances_of_other_pairs_Å": {"Bi–Bi": 3.99}, "lowest_mixture_of_other_formulas": [{"formula": "Pd5Bi2", "space_group": "C2/m", "share_of_atoms": 0.636, "formation_energy_eV_per_atom": -0.256, "structure_is_from": "the Materials Project"}, {"formula": "ZrPd3", "space_group": "P6_3/mmc", "share_of_atoms": 0.364, "formation_energy_eV_per_atom": -0.847, "structure_is_from": "the Materials Project"}], "energy_above_that_mixture_meV_per_atom": 77}, "structure": {"cell": {"a": 4.974, "b": 5.012, "c": 7.703, "alpha": 96.05, "beta": 92.17, "gamma": 98.46}, "sites": [["Zr", "1a", 0, 0, 0], ["Pd", "2i", 0.0776, 0.5425, 0.1767], ["Pd", "2i", 0.1658, 0.0957, 0.3507], ["Pd", "2i", 0.2647, 0.637, 0.5445], ["Pd", "2i", 0.4614, 0.735, 0.9116], ["Bi", "2i", 0.3905, 0.2012, 0.717]], "relaxed_in": "r²SCAN", "before_relaxation": {"source": "a calculated one from the Alexandria database", "space_group": "P-1", "cell": {"a": 5.029, "b": 5.052, "c": 7.779, "alpha": 95.88, "beta": 92.21, "gamma": 98.69}, "sites": [["Zr", "1a", 0, 0, 0], ["Pd", "2i", 0.0792, 0.5433, 0.1763], ["Pd", "2i", 0.167, 0.0965, 0.3502], ["Pd", "2i", 0.2635, 0.6368, 0.544], ["Pd", "2i", 0.46, 0.7349, 0.9113], ["Bi", "2i", 0.3895, 0.2001, 0.7158]]}}, "notes_on_the_results": {"notes": ["No lower state came from starting with parallel spins."]}, "run_times": {"relaxation_and_ground_state": ["The learned potential PET-MAD, first guess at the structure, which DFT may not use (11 atoms): 13 s on 4 vCPUs (AMD EPYC).", "r²SCAN single point (11 atoms, 60 k-points, spin-polarised): 43 s on 4 vCPUs (Intel Xeon).", "r²SCAN single point, 4 runs (11 atoms): from 11 s (196 k-points, light settings) to 49 s (480 k-points) on 16 vCPUs (Intel Xeon), summing to 1.8 min.", "r²SCAN relaxation (11 atoms, 216 k-points, 5 steps): 35 s on 16 vCPUs (Intel Xeon).", "r²SCAN single point with band energies (11 atoms, 240 k-points, bands at 621 k-points): 21 s on 16 vCPUs (AMD EPYC).", "r²SCAN single point with density of states (11 atoms, 108 k-points, 864-point k-mesh for the density of states): 16 s on 16 vCPUs (Intel Xeon).", "r²SCAN+SOC single point with density of states (11 atoms, 108 k-points, 864-point k-mesh for the density of states): 99 s on 16 vCPUs (Intel Xeon).", "Together these used 79 vCPU-minutes."]}}